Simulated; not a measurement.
{"formula": "MnGaSe3", "space_group": "C2/m", "property": "band gap", "method": {"name": "HSE06, without phonons or spin–orbit coupling", "program": "dft", "known_error": "In our tests on 44 magnetic insulators of 3d metals, HSE06 missed the measured gap, mostly an edge of absorption, by 0.7 eV on average, and was usually too wide."}, "notes": ["Whether the gap is direct is judged in the zone of the magnetic cell, which is twice as large as the crystal's primitive cell and folds its bands.", "HSE06 can hold up moments and open a false gap in a compound that is really a metal, as many with one d electron or a mixed valence are.", "The remaining notes are on the crystal's structure and ground state.", "r²SCAN+rVV10 can choose the wrong magnetic order, or give one to a crystal that really has none."], "caution": "The crystal's structure or ground state is in some doubt; see the notes after the results.", "structure": {"cell": {"a": 13.051, "b": 3.671, "c": 10.048, "beta": 95.28}, "sites": [["Mn", "4i", 0.1491, 0, 0.4129], ["Ga", "4i", 0.4334, 0, 0.1969], ["Se", "4i", 0.1391, 0, 0.9196], ["Se", "4i", 0.3533, 0, 0.4199], ["Se", "4i", 0.382, 0, 0.7547]], "relaxed_in": "r²SCAN+rVV10", "starting_structure": "a calculated one from the Alexandria database"}, "values": {"band_gap_eV": 0.47, "gap_type": "indirect", "least_direct_gap_eV": 0.65}, "ground_state": {"method": "r²SCAN+rVV10", "program": "dft", "energy_above_hull_meV_per_atom": 90, "band_gap_eV": 0.21, "magnetic_order": "antiferromagnetic"}, "notes_on_the_results": {"notes": ["The remaining notes are on the crystal's structure and ground state.", "Another structure of this formula, one built by analogy with a form of GaCrSe₃, in space group Pnma, lies 56 meV per atom below the crystal.", "Calculated moments can open a gap as narrow as this crystal's in one that is really a metal, as r²SCAN's do in TaSe₂, though a real gap may also be wider."]}, "run_times": {"this_property": ["HSE06 single point with band energies, 4 runs (20 atoms, 20 k-points, spin-polarised): from 40 s to 82 s (both of those: bands at 9 k-points) on 32 vCPUs, summing to 4.7 min.", "PBEsol+U single point, 2 runs (20 atoms, 12 k-points, spin-polarised): 15 to 16 s each on 4 vCPUs (Intel Xeon).", "PBEsol+U search for the lowest filling of the orbitals (20 atoms, 12 k-points, spin-polarised, light settings): 98 s on 4 vCPUs (Intel Xeon).", "Together these used 2.6 vCPU-hours."]}}